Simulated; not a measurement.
{"formula": "AgGaGeSe4", "space_group": "I-4", "property": "Seebeck coefficient against doping and temperature", "of": {"carriers": "holes"}, "method": {"name": "Boltzmann equation at a constant relaxation time, on r²SCAN's bands with spin–orbit coupling and without rVV10", "program": "The DFT code and BoltzTraP2 26.3.1", "known_error": "In our only tests with gaps over 1 eV in r²SCAN, on three oxides and TiCoSb, whose gaps reach 2.2 eV, it fell short of all 14 measured coefficients, typically by a third."}, "notes": ["BoltzTraP2 interpolated the bands from 293 k-points that symmetry leaves distinct, and misses further points near the edges by about 2 meV.", "Each mass is that of one parabolic band with as many holes and the same conductivity or Seebeck coefficient.", "The values without an axis are for grains of all orientations side by side.", "While one sign of carrier conducts, the coefficient depends on how the relaxation time changes with energy, and not on its length. The second set of values has scattering in proportion to the density of states, which in doped crystals missed measurements by more, nearly always falling short, and sometimes had the wrong sign.", "Doping only moves the Fermi level in the static crystal's bands, which is crude at 10²¹ per cm³. Phonon drag and polarons are left out, and whether the crystal can be so doped or so heated isn't calculated.", "The remaining notes are on the crystal's structure and ground state.", "r²SCAN+rVV10 puts Cu's and Ag's filled d levels too high, so such a compound's gap is typically 0.6 to 1.1 eV too narrow, and can close."], "caution": "Some of these results are doubtful; see the notes after them.", "structure": {"cell": {"a": 5.765, "c": 10.458}, "sites": [["Ag", "2a", 0, 0, 0], ["Ga", "2c", 0, 0.5, 0.25], ["Ge", "2b", 0, 0, 0.5], ["Se", "8g", 0.2207, 0.2409, 0.6383]], "relaxed_in": "r²SCAN+rVV10", "starting_structure": "a calculated one, made by putting other elements into a structure from the Materials Project or the Crystallography Open Database and relaxing it with the learned potential PET-OMat"}, "values": {"net_doping_per_cm3": [1e+18, 1e+19, 1e+20, 1e+21], "seebeck_coefficient_microvolt_per_K": {"300 K": [631, 441, 286, 138], "600 K": [768, 570, 373, 182], "900 K": [803, 604, 406, 208]}, "seebeck_coefficient_with_scattering_by_density_of_states_microvolt_per_K": {"300 K": [394, 204, 57, 46], "600 K": [594, 396, 209, 86], "900 K": [680, 495, 301, 138]}, "seebeck_coefficient_by_axis_microvolt_per_K": {"a": {"300 K": [627, 438, 285, 136], "600 K": [766, 567, 371, 179], "900 K": [801, 603, 404, 207]}, "c": {"300 K": [640, 449, 288, 143], "600 K": [774, 576, 379, 188], "900 K": [807, 609, 411, 213]}}, "conductivity_over_relaxation_time_1e18_per_ohm_m_s": {"300 K": [0.025, 0.25, 2.2, 19], "600 K": [0.017, 0.17, 1.6, 15], "900 K": [0.013, 0.13, 1.3, 12]}, "conductivity_over_relaxation_time_by_axis_1e18_per_ohm_m_s": {"a": {"300 K": [0.028, 0.27, 2.5, 21], "600 K": [0.018, 0.18, 1.8, 16], "900 K": [0.014, 0.14, 1.4, 13]}, "c": {"300 K": [0.019, 0.19, 1.7, 15], "600 K": [0.013, 0.13, 1.3, 12], "900 K": [0.011, 0.11, 1.0, 9.8]}}, "undoped_seebeck_coefficient_microvolt_per_K": {"900 K": -669}, "undoped_seebeck_coefficient_with_scattering_by_density_of_states_microvolt_per_K": {"900 K": -846}, "undoped_seebeck_coefficient_by_axis_microvolt_per_K": {"a": {"900 K": -676}, "c": {"900 K": -651}}, "undoped_conductivity_over_relaxation_time_1e18_per_ohm_m_s": {"900 K": 0.00043}, "undoped_conductivity_over_relaxation_time_by_axis_1e18_per_ohm_m_s": {"a": {"900 K": 0.00048}, "c": {"900 K": 0.00033}}, "undoped_carriers_of_each_sign_per_cm3": {"900 K": 4300000000000000.0}, "fermi_level_below_the_valence_band_top_eV": {"300 K": [-0.09, -0.03, 0.04, 0.12], "600 K": [-0.29, -0.17, -0.05, 0.08], "900 K": [-0.52, -0.34, -0.16, 0.03]}, "conductivity_mass_in_electron_masses": {"300 K": [1.1, 1.1, 1.3, 1.5], "600 K": [1.7, 1.7, 1.7, 1.9], "900 K": [2.2, 2.2, 2.2, 2.4]}, "seebeck_mass_in_electron_masses": {"300 K": [2.9, 3.1, 4.2, 5.4], "600 K": [4.2, 4.2, 4.2, 4.1], "900 K": [3.7, 3.7, 3.6, 3.4]}, "highest_power_factor_over_relaxation_time_1e10_W_per_m_K2_s": {"300 K": 37, "600 K": 49, "900 K": 51}, "doping_at_that_power_factor_per_cm3": {"300 K": 8e+20, "600 K": 1e+21, "900 K": 1e+21}, "seebeck_coefficient_at_that_power_factor_microvolt_per_K": {"300 K": 152, "600 K": 185, "900 K": 208}, "gap_of_these_bands_eV": 1.59}, "ground_state": {"method": "r²SCAN+rVV10", "program": "dft", "energy_above_hull_meV_per_atom": 0, "magnetic_order": "none"}, "notes_on_the_results": {"notes": ["The bands have a gap of 1.59 eV, against a gap of 1.69 eV without spin–orbit coupling.", "Within 0.3 eV of their top, the valence bands have maxima at Γ (one valley), at Γ (one valley, 0.08 eV lower), at a point near k = (0.04, 0.62, 0) (4 valleys, in one spin–orbit branch, 0.08 eV lower) and at a point near k = (0.06, 0.63, 0.01) (4 valleys, in one spin–orbit branch, 0.11 eV lower). Here k is in the reciprocal axes of the conventional cell. Valleys with a barrier of under 15 meV between them count as one. Where the coupling parts the spins, a valley that is named for a point may lie beside it.", "At 900 K and light doping, the undoped crystal's own electrons and holes shrink the second set's values, which then hang on the gap.", "The undoped values hang on the gap, and the coefficient above all on the assumption that electrons and holes have the same relaxation time. At 900 K they hold only for a perfect crystal, since a real one's defects can outnumber so few carriers. At 900 K the coefficient can be tens of μV/K off, since the sums count no state over 18 kT from the Fermi level. At 300 and 600 K the gap is too wide for the sums to give them.", "The highest power factor is sought among the dopings of 10¹⁷ to 10²¹ per cm³ that give the coefficient the carriers' own sign, and leave the Fermi level within 0.5 eV of the gap. At 900 K it is still rising at one of those limits."]}, "run_times": {"this_property": ["r²SCAN single point, 2 runs (7 atoms): 10 s (4×4×4 k-mesh) and 19 s (245 k-points) on 4 vCPUs (AMD EPYC).", "r²SCAN single point with band energies, 3 runs (7 atoms, 4×4×4 k-mesh): from 12 s (bands at 13 k-points) to 22 s (bands at 62 k-points) on 4 vCPUs (AMD EPYC), summing to 46 s.", "r²SCAN+SOC single point with band energies, 3 runs (7 atoms, 4×4×4 k-mesh): from 16 s (bands at 39 k-points) to 37 s (bands at 159 k-points) on 16 vCPUs (AMD EPYC), summing to 83 s.", "r²SCAN+SOC single point with band energies (7 atoms, 4×4×4 k-mesh, bands at 3 k-points): 20 s on 4 vCPUs (AMD EPYC).", "BoltzTraP2, band interpolation and Boltzmann transport (7 atoms, 12 bands, 293 irreducible k-points): 13 s on 4 vCPUs (AMD EPYC).", "BoltzTraP2, band interpolation and search for valleys (7 atoms, 12 bands, 293 irreducible k-points): 11 s on 4 vCPUs (AMD EPYC).", "Together these used 30 vCPU-minutes."]}}